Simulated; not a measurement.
{"formula": "LaIrGa", "space_group": "P6_3/mmc", "property": "relaxed structure and formation energy", "method": {"name": "r²SCAN", "program": "dft", "known_error": "On alloys and other crystals with few anions or none in our tests, it missed measured formation enthalpies by 0.05 eV per atom and volumes by 1.5% on average. Its competing phases and elements may have used any of our builds. Put on one zero, their energies agreed within 0.13 meV per atom in nine of ten, but about one magnetic run in fifty ended in another state."}, "notes": ["A learned potential took the relaxation's first steps, and DFT finished it. No distortion of lower symmetry was looked for, except any that an order of spins or orbitals brings, so the crystal may be unstable against one.", "The values with spin–orbit coupling rest on a further run, with no atom moved. All the others leave it out.", "The hull is built from a list of measured and predicted phases of these elements, in the same method. Most of those were relaxed by a learned potential and then loosely by DFT, which in a few left the potential's cell as it was.", "In our tests the cohesive energies of 22 transition metals missed by 0.4 eV per atom on average, and a compound carries its elements' errors in proportion.", "The states at the Fermi level are averaged over about 0.1 eV.", "The formation energy is relative to double hcp La, fcc Ir and α-Ga."], "structure": {"cell": {"a": 4.338, "c": 8.228}, "sites": [["La", "2a", 0, 0, 0], ["Ir", "2c", "1/3", "2/3", 0.25], ["Ga", "2d", "1/3", "2/3", 0.75]], "relaxed_in": "r²SCAN", "before_relaxation": {"source": "a calculated one from the Alexandria database", "space_group": "P6_3/mmc", "cell": {"a": 4.407, "c": 7.979}, "sites": [["La", "2a", 0, 0, 0], ["Ir", "2c", "1/3", "2/3", 0.25], ["Ga", "2d", "1/3", "2/3", 0.75]]}}, "values": {"formation_energy_eV_per_atom": -0.828, "energy_above_hull_meV_per_atom": 25, "cohesive_energy_eV_per_atom": 5.46, "band_gap_eV": 0.0, "states_at_fermi_level_per_eV_per_atom": 0.65, "unenhanced_sommerfeld_coefficient_mJ_per_K2_per_mol_of_atoms": 1.54, "density_g_per_cm3": 9.93, "volume_Å3_per_atom": 22.34, "magnetic_order": "none", "formation_energy_with_spin_orbit_eV_per_atom": -0.82, "band_gap_with_spin_orbit_eV": 0.0, "states_at_fermi_level_with_spin_orbit_per_eV_per_atom": 0.71, "dimensions_of_bonding": 3, "is_polar": false, "nearest_neighbours_Å": {"Ir–Ga": 2.5, "La–Ir": 3.24}, "neighbours": {"La": "6 Ir at 3.24 Å and 6 Ga at 3.24 Å", "Ir": "3 Ga at 2.50 Å and 6 La at 3.24 Å", "Ga": "3 Ir at 2.50 Å and 6 La at 3.24 Å"}, "lowest_mixture_of_other_formulas": [{"formula": "La2Ir2Ga", "space_group": "C2/c", "share_of_atoms": 0.606, "formation_energy_eV_per_atom": -0.852, "structure_is_from": "Alexandria"}, {"formula": "La2Ir3Ga5", "space_group": "Ibam", "share_of_atoms": 0.303, "formation_energy_eV_per_atom": -0.831, "structure_is_from": "Alexandria"}, {"formula": "LaGa2", "space_group": "P6/mmm", "share_of_atoms": 0.091, "formation_energy_eV_per_atom": -0.819, "structure_is_from": "the Materials Project"}], "energy_above_that_mixture_meV_per_atom": 15}, "notes_on_the_results": {"notes": ["The crystal lies 25 meV per atom above another structure of this formula, one built by analogy with a form of CeIrGa, in space group Pnma. That structure has a formation energy of −0.853 eV per atom and 20.9 Å³ per atom, and is listed with 12 atoms in its primitive cell. On its own mesh of k-points, that structure's gap is zero in r²SCAN.", "No lower state came from starting with parallel or opposed spins."]}, "run_times": {"relaxation_and_ground_state": ["The learned potential PET-MAD, first guess at the structure, which DFT may not use (6 atoms): 11 s on 4 vCPUs (AMD EPYC).", "r²SCAN single point, 9 runs: from 7 s (6 atoms, 320 k-points, light settings) to 34 s (12 atoms, 192 k-points, spin-polarised, light settings) on 4 vCPUs (Intel Xeon), summing to 2.3 min.", "r²SCAN single point, 2 runs (12 atoms, 160 k-points, spin-polarised, light settings): 10 to 13 s each on 16 vCPUs (Intel Xeon).", "r²SCAN relaxation (6 atoms, 405 k-points, 5 steps): 16 s on 4 vCPUs (Intel Xeon).", "r²SCAN relaxation (6 atoms, 864 k-points, 5 steps): 10 s on 16 vCPUs (Intel Xeon).", "r²SCAN single point with band energies (6 atoms, 405 k-points, bands at 147 k-points): 17 s on 4 vCPUs (Intel Xeon).", "r²SCAN single point with density of states (6 atoms, 196 k-points, 1,568-point k-mesh for the density of states): 14 s on 4 vCPUs (Intel Xeon).", "r²SCAN+SOC single point with density of states (6 atoms, 196 k-points, 1,568-point k-mesh for the density of states): 19 s on 16 vCPUs (Intel Xeon).", "Together these used 27 vCPU-minutes."]}}